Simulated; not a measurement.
{"formula": "C6H4Cl2O2", "space_group": "P2_1/c", "property": "relaxed structure and formation energy", "method": {"name": "r²SCAN+rVV10", "program": "dft", "known_error": "On molecular and organic crystals with hydrogen in our tests, none with a Hubbard U, it put 14 formation energies 0.1 eV per atom below their measured enthalpies, and made volumes 5% too small, on average. Its competing phases and elements may have used any of our builds. Put on one zero, their energies agreed within 0.13 meV per atom in nine of ten, but about one magnetic run in fifty ended in another state."}, "notes": ["The hull is built from a list of measured and predicted phases of these elements, in the same method. Most of those were relaxed by a learned potential and then loosely by DFT, which in a few left the potential's cell as it was.", "The formation energy leaves out zero-point energy, which matters with so much hydrogen.", "The cohesive energy is relative to free atoms, and not to free molecules.", "An organic compound can lie far above the hull and still keep, since its bonds change only over high barriers.", "The groups are judged by their atoms' distances, and leave out bonds to metals.", "A label such as C1 counts that element's sites, in the structure's order.", "The formation energy is relative to graphite, H₂ molecules, O₂ molecules and Cl₂ molecules.", "In a crystal of molecules, the gap in r²SCAN+rVV10 was typically 35 to 45% narrower than by G₀W₀ in our tests."], "structure": {"cell": {"a": 7.187, "b": 9.944, "c": 10.551, "beta": 120.43}, "sites": [["C", "4e", 0.1856, 0.1318, 0.4055], ["C", "4e", 0.1991, 0.0061, 0.3533], ["C", "4e", 0.2307, 0.1453, 0.5491], ["C", "4e", 0.2562, 0.6078, 0.9419], ["C", "4e", 0.2897, 0.0325, 0.6391], ["C", "4e", 0.3024, 0.5934, 0.0872], ["H", "4e", 0.1396, 0.2183, 0.3337], ["H", "4e", 0.2216, 0.2427, 0.5915], ["H", "4e", 0.2825, 0.7394, 0.8143], ["H", "4e", 0.3772, 0.7216, 0.6233], ["O", "4e", 0.2682, 0.7347, 0.9015], ["O", "4e", 0.3603, 0.7029, 0.1755], ["Cl", "4e", 0.1427, 0.5116, 0.674], ["Cl", "4e", 0.3514, 0.0452, 0.8202]], "relaxed_in": "r²SCAN+rVV10", "before_relaxation": {"source": "a measured one from the Crystallography Open Database", "space_group": "P2_1/c", "cell": {"a": 7.441, "b": 10.128, "c": 10.645, "beta": 119.9}, "sites": [["C", "4e", 0.1955, 0.1307, 0.411], ["C", "4e", 0.2012, 0.0069, 0.3549], ["C", "4e", 0.2397, 0.1409, 0.5518], ["C", "4e", 0.2515, 0.6052, 0.9404], ["C", "4e", 0.2904, 0.0289, 0.6384], ["C", "4e", 0.2954, 0.5937, 0.0829], ["H", "4e", 0.1619, 0.2056, 0.353], ["H", "4e", 0.2359, 0.223, 0.5896], ["H", "4e", 0.257, 0.7292, 0.8198], ["H", "4e", 0.3578, 0.7331, 0.6249], ["O", "4e", 0.256, 0.7311, 0.8965], ["O", "4e", 0.3451, 0.7038, 0.1681], ["Cl", "4e", 0.1459, 0.5071, 0.6771], ["Cl", "4e", 0.3497, 0.0404, 0.8175]]}}, "values": {"formation_energy_eV_per_atom": -0.346, "energy_above_hull_meV_per_atom": 238, "cohesive_energy_eV_per_atom": 4.91, "band_gap_eV": 3.96, "gap_is_direct": true, "least_direct_gap_eV": 3.96, "density_g_per_cm3": 1.83, "volume_Å3_per_atom": 11.61, "magnetic_order": "none", "covalent_groups_of_non_metals_per_formula_unit": {"C6H4Cl2O2": 1}, "dimensions_of_bonding": 0, "is_polar": false, "nearest_neighbours_Å": {"H–O": 0.97, "C–H": 1.08, "C–O": 1.35, "C–C": 1.39, "C–Cl": 1.73}, "neighbours": {"C1 and C3": "1 H at 1.08 Å and 2 C at 1.39 Å (C–C–C 119 to 120°)", "C2 and C5": "2 C at 1.39 Å (121° apart) and 1 Cl at 1.73 Å", "C4 and C6": "1 O at 1.35 Å and 2 C at 1.39 to 1.40 Å", "H1 and H2": "1 C at 1.08 Å", "H3": "1 O at 0.98 Å, facing 1 O at 1.90 Å (O–H···O 162°)", "H4": "1 O at 0.97 Å, facing 1 O at 2.10 Å (O–H···O 113°)", "O1 and O2": "1 H at 0.97 to 0.98 Å and 1 C at 1.35 Å", "Cl1 and Cl2": "1 C at 1.73 Å"}, "lowest_mixture_of_other_formulas": [{"formula": "C", "share_of_atoms": 0.393}, {"formula": "(H3O)Cl", "space_group": "R3m", "share_of_atoms": 0.357, "formation_energy_eV_per_atom": -0.969, "structure_is_from": "the Materials Project"}, {"formula": "HCl", "space_group": "Cmc2_1", "share_of_atoms": 0.143, "formation_energy_eV_per_atom": -0.632, "structure_is_from": "the Materials Project"}, {"formula": "CO2", "space_group": "Pa-3", "share_of_atoms": 0.107, "formation_energy_eV_per_atom": -1.384, "structure_is_from": "the Materials Project"}], "energy_above_that_mixture_meV_per_atom": 238}, "measured": ["Measured at 296 K: a = 7.441 Å, b = 10.128 Å, c = 10.645 Å and β = 119.90° (Xie et al., Acta Crystallographica E, 2008; COD 2219243). The relaxed volume is 6.5% smaller. In the measured cell, the relaxed fractional coordinates put every atom but H within 0.11 Å of its measured place, and every H within 0.25 Å. A measured place of H is often rough, above all where it was found with X-rays, which hardly see H and put it too near the atom that it is bonded to.", "Measured: volume 12.42 Å³/atom (296 K, diffraction).", "Measured: volume 12.20 Å³/atom (294 K, diffraction)."], "notes_on_the_results": {"notes": ["DFT reaches this structure both by itself and after a learned potential has taken the relaxation's first steps. No distortion of lower symmetry was looked for, except any that an order of spins or orbitals brings, so the crystal may be unstable against one.", "Its volume ends 7% smaller than in the measured structure from which it began. The calculation leaves out thermal and zero-point expansion.", "The strongest bonds, judged by their lengths, form separate C₆H₄O₂Cl₂ groups, and the shortest contact between those is H–O at 1.90 Å. Between atoms other than H it is O–O at 2.85 Å.", "No moments survive from a start with parallel spins.", "The band gap is direct, at a point near k = (0.5, 0.39, 0). Here k is in the reciprocal axes of the conventional cell."]}, "run_times": {"relaxation_and_ground_state": ["The learned potential PET-MAD, first guess at the structure, which DFT may not use (56 atoms): 20 s on 4 vCPUs (Intel Xeon).", "r²SCAN+rVV10 single point, 2 runs (56 atoms, 16 k-points, spin-polarised): 21 to 23 s each on 16 vCPUs (Intel Xeon).", "r²SCAN+rVV10 relaxation, 4 runs (56 atoms): from 22 s (12 k-points, 6 steps) to 70 s (16 k-points, 11 steps) on 16 vCPUs (Intel Xeon), summing to 2.4 min.", "r²SCAN+rVV10 single point with band energies, 3 runs (56 atoms, 20 k-points): from 22 s (bands at 31 k-points) to 42 s (bands at 70 k-points) on 16 vCPUs (Intel Xeon), summing to 91 s.", "Together these used 75 vCPU-minutes."]}}